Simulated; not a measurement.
{"formula": "NdTl3", "space_group": "Pm-3m", "property": "phonon-limited electrical resistivity", "method": {"name": "Harmonic phonons and their coupling to the electrons by linear response in r²SCAN, without spin–orbit coupling, and then the Boltzmann equation, whose result our own script scales to the converged plasma energy", "program": "our DFT code", "known_error": "In our tests it gave 0.35 to 1.6 times the measured resistivities of 37 compounds, and typically 0.85 times, but no crystal in those tests has 4f moments."}, "notes": ["The mesh of phonons stands for a supercell 14 Å wide. The electrons' smearing of 0.4 eV, with which the phonons were calculated, can hide a weak charge-density wave. For the sums over the Fermi surface, the phonons and their coupling were interpolated onto a much denser mesh.", "The wire is a square one along an edge of the cubic cell, whose walls scatter every electron diffusely. Wires in other directions may differ: in our two tests on cubic metals, they gave up to 7% more in NiAl, and about twice as much in ReO₃.", "The 4f moments of Nd, which would scatter the carriers too, are left out. Spin–orbit coupling is left out, which may matter with Tl.", "In our tests on 20 superconductors, λ in r²SCAN was typically 1.5 times the value inferred from experiment.", "The remaining notes are on the crystal's structure and ground state.", "Nd is calculated as trivalent, with its 4f electrons held in the core, so their moment and levels are left out. Its PAW file is pslibrary's, regenerated with an added f projector that was set by agreement with VASP.", "The ground state's values with spin–orbit coupling are our DFT code's without it, plus the changes that VASP finds in r²SCAN, since our DFT code can't add it with our PAW files that hold 4f electrons in the core."], "caution": "Some of these results are doubtful; see the notes after them.", "structure": {"cell": {"a": 4.796}, "sites": [["Nd", "1a", 0, 0, 0], ["Tl", "3c", 0, 0.5, 0.5]], "relaxed_in": "r²SCAN", "starting_structure": "a measured one from the Crystallography Open Database"}, "values": {"resistivity_300K_microohm_cm": 19, "resistivity_rise_300K_percent_per_K": 0.34, "resistivity_77K_microohm_cm": 4.3, "resistivity_of_8nm_wire_along_best_of_three_axes_300K_microohm_cm": 36, "current_weighted_mean_free_path_300K_nm": 7.6, "drude_lifetime_300K_fs": 7.2, "electronic_thermal_conductivity_by_wiedemann_franz_300K_W_per_m_K": 39, "plasma_energy_eV": 6.0, "root_mean_square_fermi_speed_1e6_m_per_s": 0.89, "states_of_both_spins_at_fermi_level_per_eV_per_atom": 0.48, "electron_phonon_coupling_lambda": 0.57, "transport_electron_phonon_coupling": 0.58, "phonon_energy_below_which_half_of_the_transport_coupling_lies_meV": 7.2, "phonon_energy_below_which_half_of_the_resistivity_at_77K_lies_meV": 7.0}, "ground_state": {"method": "r²SCAN", "program": "our DFT code", "energy_above_hull_meV_per_atom": 0, "magnetic_order_without_4f_moments": "none"}, "notes_on_the_results": {"notes": ["In μΩ cm, the resistivity is 1207 times the transport coupling, λ_tr, over the square of the plasma energy in eV, times 0.99 for how fully 300 K excites the phonons, and times 0.98 for the rest: the current favours the states that scatter least, and the bands change within kT of the Fermi level. The rise with temperature and the value at 77 K are by Ziman's formula, which at 77 K lay 10 to 80% above the full Boltzmann equation in our tests.", "The mean free path isn't scaled to the converged plasma energy, and its convergence with the mesh for the Fermi surface wasn't checked. With an eighth of the points on the mesh for the Fermi surface, the resistivity comes out within 1%, and the wire's differs by under 1%. The full mesh's density of states is within 3% of the converged one. The phonons' own mesh wasn't refined. The phonons were calculated directly at none of the wavevectors that would double the primitive cell, so an instability there could be missed.", "The remaining notes are on the crystal's structure and ground state.", "Spin–orbit coupling takes the ground state's density of states at the Fermi level from 0.47 to 0.58 per eV per atom."]}, "run_times": {"this_property": ["Our DFT code, r²SCAN single point (4 atoms, 5×5×5 k-mesh): 9 s on 4 vCPUs (Intel Xeon).", "Our DFT code, r²SCAN relaxation, 2 runs (4 atoms, 3 steps): 16 s (500 k-points) and 30 s (2,048 k-points) on 4 vCPUs (Intel Xeon).", "Our DFT code, r²SCAN DFPT electron–phonon coupling with its ground state, Boltzmann resistivity and Eliashberg equations (4 atoms, 9×9×9 k-mesh, 3×3×3 q-mesh, 20×20×20 fine k- and q-mesh): 8.2 min on 16 vCPUs (Intel Xeon).", "Together these used 2.3 vCPU-hours."]}}